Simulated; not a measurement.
{"formula": "Ag3AsS4", "space_group": "Pmn2_1", "property": "point defect", "of": {"defect": "Si on As's site"}, "method": {"name": "HSE06 supercell at one k-point, with the atoms held where r²SCAN left them after a search in PBEsol, and corrected for its size", "program": "VASP 6.6.1, with our DFT code for the band gap and the permittivities, and pydefect 0.10.1 for the correction", "known_error": "Only two deep acceptors' levels were checked, which were 0.06 and 0.13 eV deeper than measured."}, "notes": ["Charges from +3 to −1 were calculated, in a supercell of 48 atoms whose images lie 9.6 Å apart. There, at one mean-value k-point, away from Γ, VASP relaxed 13 defect structures with PBEsol, and then, with r²SCAN, the best at each charge that the defect held. A relaxation stops, often at its first step in the second functional, once it is predicted to gain under 4 meV more in the first or 8 meV in the second, and that gain is counted. One that runs out of steps may have up to 50 meV left. The size correction (after Kumagai and Oba) uses a static permittivity of 9.7 to 10.3 by axis.", "Only the nearest neighbours are listed, so longer bonds may be left out.", "The remaining notes are on the crystal's structure and ground state.", "r²SCAN puts Cu's and Ag's filled d levels too high, so such a compound's gap is typically 0.6 to 1.1 eV too narrow, and can close."], "caution": "Some of these results are doubtful; see the notes after them.", "structure": {"cell": {"a": 7.817, "b": 6.987, "c": 6.615}, "sites": [["Ag", "2a", 0, 0.1495, 0], ["Ag", "4b", 0.2327, 0.3096, 0.46], ["As", "2a", 0, 0.8143, 0.4792], ["S", "2a", 0, 0.1029, 0.6101], ["S", "2a", 0, 0.8132, 0.1485], ["S", "4b", 0.2294, 0.6592, 0.5839]], "relaxed_in": "r²SCAN", "starting_structure": "a measured one from the Crystallography Open Database"}, "values": {"host_band_gap_eV": 1.56, "stable_charges": [0, -1], "transition_levels": [{"charges": "0/-1", "above_valence_band_eV": null, "below_conduction_band_eV": null}]}, "ground_state": {"method": "r²SCAN", "program": "our DFT code", "energy_above_hull_meV_per_atom": 0, "magnetic_order": "none"}, "notes_on_the_results": {"notes": ["VASP then ran HSE06 on four of the defect's structures and on the perfect cell, with the atoms held. Those are the states that were stable in r²SCAN or might become so, and the hybrid hasn't tested any other charge. The valence-band top is the perfect cell's highest level, moved by r²SCAN's step from its k-point to the true top, and the gap of 1.6 eV is HSE06's by our DFT code.", "A carrier that is widely spread in r²SCAN isn't shown to be localised in the hybrid. In so small a cell its exchange with itself and the size correction then make its level too deep, so that isn't settled. In our tests such acceptors came out 0.15 to 0.35 eV deeper than measured.", "As the Fermi level rises through the gap, the defect's charge goes from 0 to −1. (0/−1) isn't settled, and came out 0.21 eV above the valence-band top and 1.36 eV below the conduction-band bottom. No positive state was found to be stable in the gap (though the crossing (+1/0) lies only 0.15 eV inside the valence band).", "Counting from the valence-band top, the study from r²SCAN's energies, in the same gap, has (0/−1) shallow, about 0.12 eV from the valence-band top by a hydrogen-like model.", "At a charge of −1, it has 4 S at 2.14 Å, where As had 4 S at 2.20 Å. At a charge of 0, with one unpaired electron and 38% of the atoms' spin on five S, it has 4 S at 2.14 Å, where As had 4 S at 2.20 Å."]}, "run_times": {"this_property": ["Our DFT code, r²SCAN single point (16 atoms, 36 k-points): 10 s on 4 vCPUs (AMD EPYC).", "Our DFT code, HSE06 single point with band energies (16 atoms, 54 k-points, bands at 2 k-points): 3.8 min on 16 vCPUs (AMD EPYC).", "Our DFT code, r²SCAN single point with band energies (16 atoms, 54 k-points, bands at 4 k-points): 17 s on 4 vCPUs (AMD EPYC).", "Our DFT code, r²SCAN DFPT Γ-point phonons, permittivity and Born charges with their ground state (16 atoms, 72 k-points, 294-point k-mesh for the density and further k-points of its own for the field's response): 5.4 min on 16 vCPUs (AMD EPYC).", "pydefect, finite-size charge corrections, 15 runs: 1 to 3 s each on 4 vCPUs (AMD EPYC), summing to 32 s.", "Its runs, timed or not, include those on the perfect crystal, and the semilocal search for the defect's structures."]}}